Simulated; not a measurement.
{"formula": "Ag3InZrTe4", "space_group": "P-43m", "property": "electric field gradients and quadrupole couplings", "method": {"name": "r²SCAN+rVV10", "program": "dft", "known_error": "In our tests on 74 crystals, 83 quadrupole couplings of various elements lay typically 10% from the measured ones, and within 25% four times in five, though small ones can be far off."}, "notes": ["The gradients are for atoms at rest. Vzz is the tensor's principal value of largest size.", "Spin–orbit coupling is left out, which can move the gradients at and beside In and Te. In our tests it moved some heavy elements' by next to nothing, and Bi's in Bi₂Se₃ by over half.", "The remaining notes are on the crystal's structure and ground state.", "r²SCAN+rVV10 puts Cu's and Ag's filled d levels too high, so such a compound's gap is typically 0.6 to 1.1 eV too narrow, and can close."], "values": {"sites": {"Ag": {"Vzz_1e21_V_per_m2": -2.73, "asymmetry": 0.0, "Vzz_axis": "along ⟨100⟩"}, "In": {"Vzz_1e21_V_per_m2": 0.0}, "Zr": {"Vzz_1e21_V_per_m2": 0.0}, "Te": {"Vzz_1e21_V_per_m2": -7.67, "asymmetry": 0.0}}}, "structure": {"cell": {"a": 6.732}, "sites": [["Ag", "3c", 0, 0.5, 0.5], ["In", "1a", 0, 0, 0], ["Zr", "1b", 0.5, 0.5, 0.5], ["Te", "4e", 0.2652, 0.2652, 0.2652]], "relaxed_in": "r²SCAN+rVV10", "starting_structure": "a calculated one from the Open Quantum Materials Database"}, "ground_state": {"method": "r²SCAN+rVV10", "program": "dft", "energy_above_hull_meV_per_atom": 177, "magnetic_order": "none"}, "notes_on_the_results": {"notes": ["Among the atoms of Ag, Vzz lies along 3 different directions.", "By Löwdin's projections, Ag's d orbitals hold 9.89 electrons, and dxy + dx²−y² − (dxz + dyz)/2 − dz² is +0.02, with z along the axis of Vzz. These counts move charge from anions to cations, so they compare only between sites with like neighbours, and to about 0.03 electron. A positive imbalance makes Vzz more positive, but uneven p orbitals, which aren't counted, often outweigh it."]}, "run_times": {"this_property": ["r²SCAN+rVV10 single point with electric field gradients (9 atoms, 128 k-points): 19 s on 4 vCPUs (AMD EPYC).", "r²SCAN+rVV10 single point (9 atoms, 128 k-points): 24 s on 4 vCPUs (AMD EPYC).", "Together these used 2.9 vCPU-minutes."]}}